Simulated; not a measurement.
{"series": "The ions of ZrCl₃₋ₙ(NMe2)ₙ, in the gas", "what_changes": "the number of Cl ligands that NMe2 replaces, n", "about": "These values are gathered from the members' own records, and the series may have further members that aren't given here. A pair of members is compared in the methods that have both. The methods disagree on it if two put it in opposite orders, each by more than any stated margin, and it's otherwise too close to tell if one is within that margin. Signs are counted likewise. A percentage is null where the mean size is within the margin. Agreement between methods doesn't show that they're right.", "quantities": [{"quantity": "the vertical ionisation energy, in eV", "methods_and_checks": ["Single points in PySCF, in a triple-zeta basis with diffuse functions (quadruple zeta for CCSD(T)), on ωB97X-D3(BJ) structures, with a shared spin–orbit shift and, unless the value is vertical, zero-point energy. A member may never have been made. The check that follows covers only the members that are marked as within it. On 24 measured vertical ionisation energies of transition metals' compounds (d⁰ and d¹⁰ halides and oxides, metallocenes and two carbonyls), ωB97M-V is off by a mean of 0.22 eV (2.3%), which passes the limit of 5% that was set beforehand, as do its trends."], "members": [{"member": "ZrCl3", "note": "It's within the check.", "ωB97M-V": 8.09, "PBE0-D3(BJ)": 8.06, "r²SCAN-D4": 8.0, "B2GP-PLYP-D3(BJ)": 8.03, "CCSD(T)": 8.08}, {"member": "ZrCl2(NMe2)", "ωB97M-V": 6.93, "PBE0-D3(BJ)": 6.9, "r²SCAN-D4": 6.87, "B2GP-PLYP-D3(BJ)": 6.84, "CCSD(T)": 6.91}, {"member": "ZrCl(NMe2)2", "ωB97M-V": 6.02, "PBE0-D3(BJ)": 5.98, "r²SCAN-D4": 5.97, "B2GP-PLYP-D3(BJ)": 5.91}, {"member": "Zr(NMe2)3", "ωB97M-V": 5.27, "PBE0-D3(BJ)": 5.24, "r²SCAN-D4": 5.24, "B2GP-PLYP-D3(BJ)": 5.17}], "agreement": {"margin": 0.05, "all methods": {"on_each_member's_sign": {"agree": 4, "disagree": 0}, "on_each_pair's_order": {"agree": 6, "disagree": 0}}, "PBE0-D3(BJ) against ωB97M-V": {"on_each_member's_sign": {"agree": 4, "disagree": 0}, "on_each_pair's_order": {"agree": 6, "disagree": 0}, "mean_difference": -0.0325, "mean_absolute_difference_as_percent_of_the_mean_size": 0.5, "mean_absolute_difference_in_changes_between_members_as_percent_of_their_mean_size": 0.3}, "r²SCAN-D4 against ωB97M-V": {"on_each_member's_sign": {"agree": 4, "disagree": 0}, "on_each_pair's_order": {"agree": 6, "disagree": 0}, "mean_difference": -0.0575, "mean_absolute_difference_as_percent_of_the_mean_size": 0.9, "mean_absolute_difference_in_changes_between_members_as_percent_of_their_mean_size": 2.0}, "B2GP-PLYP-D3(BJ) against ωB97M-V": {"on_each_member's_sign": {"agree": 4, "disagree": 0}, "on_each_pair's_order": {"agree": 6, "disagree": 0}, "mean_difference": -0.09, "mean_absolute_difference_as_percent_of_the_mean_size": 1.4, "mean_absolute_difference_in_changes_between_members_as_percent_of_their_mean_size": 1.7}, "CCSD(T) against ωB97M-V": {"on_each_member's_sign": {"agree": 2, "disagree": 0}, "on_each_pair's_order": {"agree": 1, "disagree": 0}, "mean_difference": -0.015, "mean_absolute_difference_as_percent_of_the_mean_size": 0.2, "mean_absolute_difference_in_changes_between_members_as_percent_of_their_mean_size": 0.9}}}, {"quantity": "the adiabatic ionisation energy, in eV", "methods_and_checks": ["Single points in PySCF, in a triple-zeta basis with diffuse functions (quadruple zeta for CCSD(T)), on ωB97X-D3(BJ) structures, with a shared spin–orbit shift and, unless the value is vertical, zero-point energy. A member may never have been made. Each ion has the lowest form that any start reached. Other isomers weren't searched for, and may lie lower. The check that follows covers only the members that are marked as within it. On 23 measured adiabatic ionisation energies of transition metals' compounds (small oxides, carbonyls, Cp compounds and three monofluorides), ωB97M-V is off by a mean of 0.22 eV (2.9%), which passes the limit of 5% that was set beforehand, as do its trends."], "members": [{"member": "ZrCl3", "ωB97M-V": 7.89, "PBE0-D3(BJ)": 7.81, "r²SCAN-D4": 7.77, "B2GP-PLYP-D3(BJ)": 7.83, "CCSD(T)": 7.88}, {"member": "ZrCl2(NMe2)", "ωB97M-V": 6.82, "PBE0-D3(BJ)": 6.78, "r²SCAN-D4": 6.77, "B2GP-PLYP-D3(BJ)": 6.74, "CCSD(T)": 6.81}, {"member": "ZrCl(NMe2)2", "ωB97M-V": 5.94, "PBE0-D3(BJ)": 5.91, "r²SCAN-D4": 5.94, "B2GP-PLYP-D3(BJ)": 5.86}, {"member": "Zr(NMe2)3", "ωB97M-V": 5.17, "PBE0-D3(BJ)": 5.14, "r²SCAN-D4": 5.15, "B2GP-PLYP-D3(BJ)": 5.07}], "agreement": {"margin": 0.05, "all methods": {"on_each_member's_sign": {"agree": 4, "disagree": 0}, "on_each_pair's_order": {"agree": 6, "disagree": 0}}, "PBE0-D3(BJ) against ωB97M-V": {"on_each_member's_sign": {"agree": 4, "disagree": 0}, "on_each_pair's_order": {"agree": 6, "disagree": 0}, "mean_difference": -0.045, "mean_absolute_difference_as_percent_of_the_mean_size": 0.7, "mean_absolute_difference_in_changes_between_members_as_percent_of_their_mean_size": 1.8}, "r²SCAN-D4 against ωB97M-V": {"on_each_member's_sign": {"agree": 4, "disagree": 0}, "on_each_pair's_order": {"agree": 6, "disagree": 0}, "mean_difference": -0.0475, "mean_absolute_difference_as_percent_of_the_mean_size": 0.7, "mean_absolute_difference_in_changes_between_members_as_percent_of_their_mean_size": 4.3}, "B2GP-PLYP-D3(BJ) against ωB97M-V": {"on_each_member's_sign": {"agree": 4, "disagree": 0}, "on_each_pair's_order": {"agree": 6, "disagree": 0}, "mean_difference": -0.08, "mean_absolute_difference_as_percent_of_the_mean_size": 1.2, "mean_absolute_difference_in_changes_between_members_as_percent_of_their_mean_size": 1.3}, "CCSD(T) against ωB97M-V": {"on_each_member's_sign": {"agree": 2, "disagree": 0}, "on_each_pair's_order": {"agree": 1, "disagree": 0}, "mean_difference": -0.01, "mean_absolute_difference_as_percent_of_the_mean_size": 0.1, "mean_absolute_difference_in_changes_between_members_as_percent_of_their_mean_size": 0.0}}}, {"quantity": "the adiabatic electron affinity, in eV", "methods_and_checks": ["Single points in PySCF, in a triple-zeta basis with diffuse functions (quadruple zeta for CCSD(T)), on ωB97X-D3(BJ) structures, with a shared spin–orbit shift and, unless the value is vertical, zero-point energy. A member may never have been made. Each ion has the lowest form that any start reached. Other isomers weren't searched for, and may lie lower. The check that follows covers only the members that are marked as within it. On 36 measured adiabatic electron affinities of transition metals' compounds (mostly oxides and carbonyls, with only two halides), ωB97M-V is off by a mean of 0.20 eV (9.8%), which passes the limit of 12% that was set beforehand, as do its trends."], "members": [{"member": "ZrCl3", "note": "The methods disagree on the spin of ZrCl3⁻: the triplet is lower in PBE0-D3(BJ), by up to 0.02 eV. The relaxed ZrCl3⁻ is taken as the singlet in every method. In the reference determinant of B2GP-PLYP-D3(BJ), ZrCl3⁻ is a mixture of spins (⟨S²⟩ is 0.62, against 0.00 for a pure singlet), which makes B2GP-PLYP-D3(BJ) less sure.", "ωB97M-V": 1.42, "PBE0-D3(BJ)": 1.29, "r²SCAN-D4": 1.28, "B2GP-PLYP-D3(BJ)": 1.3, "CCSD(T)": 1.45}, {"member": "ZrCl2(NMe2)", "ωB97M-V": 0.83, "PBE0-D3(BJ)": 0.67, "r²SCAN-D4": 0.62, "B2GP-PLYP-D3(BJ)": 0.79, "CCSD(T)": 0.91}, {"member": "ZrCl(NMe2)2", "ωB97M-V": 0.4, "PBE0-D3(BJ)": 0.28, "r²SCAN-D4": 0.26, "B2GP-PLYP-D3(BJ)": 0.41}, {"member": "Zr(NMe2)3", "note": "Zr(NMe2)3⁻ holds its electron so weakly that more diffuse functions might bind it markedly more.", "ωB97M-V": 0.08, "PBE0-D3(BJ)": 0.08, "r²SCAN-D4": 0.06, "B2GP-PLYP-D3(BJ)": 0.21}], "agreement": {"margin": 0.05, "all methods": {"on_each_member's_sign": {"agree": 4, "disagree": 0}, "on_each_pair's_order": {"agree": 6, "disagree": 0}}, "PBE0-D3(BJ) against ωB97M-V": {"on_each_member's_sign": {"agree": 4, "disagree": 0}, "on_each_pair's_order": {"agree": 6, "disagree": 0}, "mean_difference": -0.102, "mean_absolute_difference_as_percent_of_the_mean_size": 15.0, "mean_absolute_difference_in_changes_between_members_as_percent_of_their_mean_size": 11.0}, "r²SCAN-D4 against ωB97M-V": {"on_each_member's_sign": {"agree": 4, "disagree": 0}, "on_each_pair's_order": {"agree": 6, "disagree": 0}, "mean_difference": -0.127, "mean_absolute_difference_as_percent_of_the_mean_size": 18.7, "mean_absolute_difference_in_changes_between_members_as_percent_of_their_mean_size": 12.8}, "B2GP-PLYP-D3(BJ) against ωB97M-V": {"on_each_member's_sign": {"agree": 4, "disagree": 0}, "on_each_pair's_order": {"agree": 6, "disagree": 0}, "mean_difference": -0.005, "mean_absolute_difference_as_percent_of_the_mean_size": 11.0, "mean_absolute_difference_in_changes_between_members_as_percent_of_their_mean_size": 18.0}, "CCSD(T) against ωB97M-V": {"on_each_member's_sign": {"agree": 2, "disagree": 0}, "on_each_pair's_order": {"agree": 1, "disagree": 0}, "mean_difference": 0.055, "mean_absolute_difference_as_percent_of_the_mean_size": 4.9, "mean_absolute_difference_in_changes_between_members_as_percent_of_their_mean_size": 8.5}}}, {"quantity": "the peak of the total cross section for ionisation by electrons, in Å²", "methods_and_checks": ["The binary-encounter-Bethe (BEB) model, on PySCF's Hartree–Fock orbitals with its threshold moved to DFT's ionisation energy, or on G₀W₀'s levels from ωB97X-D3(BJ). Both have core potentials beyond Ne. On 1 measured peak cross section of a transition metal's compound, BEB on Hartree–Fock's levels is off by 0.30 Å² (2.0%), but that is too few to judge."], "members": [{"member": "ZrCl3", "BEB on Hartree–Fock's levels": 13.1, "BEB on G₀W₀'s levels": 14.7}, {"member": "ZrCl2(NMe2)", "BEB on Hartree–Fock's levels": 17.9, "BEB on G₀W₀'s levels": 20.3}, {"member": "ZrCl(NMe2)2", "BEB on Hartree–Fock's levels": 23.1, "BEB on G₀W₀'s levels": 26.4}, {"member": "Zr(NMe2)3", "BEB on Hartree–Fock's levels": 28.4, "BEB on G₀W₀'s levels": 32.8}], "agreement": {"BEB on G₀W₀'s levels against BEB on Hartree–Fock's levels": {"on_each_member's_sign": {"agree": 4, "disagree": 0}, "on_each_pair's_order": {"agree": 6, "disagree": 0}, "mean_difference": 2.92, "mean_absolute_difference_as_percent_of_the_mean_size": 14.2, "mean_absolute_difference_in_changes_between_members_as_percent_of_their_mean_size": 18.2}}}, {"quantity": "the mean static electronic polarisability, in Å³", "methods_and_checks": ["ωB97M-V without its VV10 term, in PySCF, with all electrons in x2c-TZVPPall and diffuse functions. The polarisability is the electronic part alone, from the dipole in small static fields. The check that follows covers only the members that are marked as within it. On 16 measured polarisabilities (of hydrides, halides, three metallocenes and OsO4), ωB97M-V is off by a mean of 0.31 Å³ (3.6%), which passes the limit of 6% that was set beforehand, as do its trends."], "members": [{"member": "ZrCl3", "ωB97M-V": 12.7}, {"member": "ZrCl2(NMe2)", "ωB97M-V": 16.5}, {"member": "ZrCl(NMe2)2", "ωB97M-V": 20.6}, {"member": "Zr(NMe2)3", "ωB97M-V": 24.8}]}]}